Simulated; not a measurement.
{"formula": "Cu2As2O7", "space_group": "C2/c", "property": "a calculation that gave no result", "of": {"calculation": "magnetocrystalline anisotropy", "settings": {"functional": "r2SCAN", "self-consistent": false}}, "method": {"name": "magnetocrystalline anisotropy, for the crystal as relaxed in r²SCAN", "program": "dft"}, "notes": ["The remaining notes are on the crystal's structure and ground state.", "r²SCAN can choose the wrong magnetic order, or give one to a crystal that really has none."], "caution": "The crystal's structure or ground state is in some doubt; see the notes after the results.", "structure": {"cell": {"a": 7.386, "b": 8.226, "c": 9.827, "beta": 112.06}, "sites": [["Cu", "8f", 0.0334, 0.1835, 0.4899], ["As", "8f", 0.1945, 0.4854, 0.7061], ["O", "4e", 0, 0.5848, 0.25], ["O", "8f", 0.1136, -0.0001, 0.6306], ["O", "8f", 0.1573, 0.3417, 0.1145], ["O", "8f", 0.2324, 0.3309, 0.6089]], "relaxed_in": "r²SCAN", "starting_structure": "a measured one from the Crystallography Open Database"}, "ground_state": {"method": "r²SCAN", "program": "dft", "energy_above_hull_meV_per_atom": 1, "magnetic_order": "antiferromagnetic"}, "notes_on_the_results": {"notes": ["The anisotropy is not settled, since second variation couldn't be solved, and self-consistent runs alone aren't made for an order of so low a symmetry. The finest k-mesh has 27 points, with a smearing of 0.05 eV.", "The remaining notes are on the crystal's structure and ground state.", "Without a U, the gap in r²SCAN of a compound with moments on an open d shell can be several times too narrow."]}, "run_times": {"this_calculation": ["r²SCAN single point with force-theorem magnetic anisotropy, stopped by an error (44 atoms, 3×3×3 k-mesh, spin-polarised): 99 s on 16 vCPUs (AMD EPYC).", "r²SCAN single point (44 atoms, 3×3×3 k-mesh, spin-polarised): 29 s on 16 vCPUs (AMD EPYC).", "pymatgen, Ewald sums of magnetic dipoles: 1 s on 4 vCPUs (Intel Xeon).", "Together these used 34 vCPU-minutes."]}}